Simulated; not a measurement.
{"conductor": "WSi2 (C11b)", "boundary": "(1 1 12)[1-10] symmetric tilt boundary", "disorientation_deg": 32, "series": ["The resistance of grain boundaries in WSi2 (C11b): symmetric tilt about [1-10]", "The resistance of the (1 1 12)[1-10] symmetric tilt boundary in C11b conductors"], "method": "Landauer transmission at zero bias between two semi-infinite perfect crystals, from plane-wave PAW DFT in our DFT code, in r²SCAN, PBEsol, LAK (the meta-GGA of Lebeda, Aschebrock and Kümmel) and PBEsol+SOC (with spin–orbit coupling), all on one structure. The junction's potential comes from a slab of 330 atoms, with about 25 Å or more of each crystal, k-points that span 57 Å or more, Fermi–Dirac occupations at 300 K and no search for lower electronic states. Each crystal's potential comes from a bulk run of its own. The plane waves fade out smoothly around 330 eV in r²SCAN, 330 eV in PBEsol, 570 eV in LAK and 330 eV in PBEsol+SOC. The conductance per area, G, is averaged over the electrons' energies at 300 K, with the atoms at rest, and is summed over 872 inequivalent k-points in r²SCAN, which the program refined. With G₁ and G₂ the perfect crystals' ballistic conductances, the specific resistance is 1/G − (1/G₁ + 1/G₂)/2, a formula that takes the arriving electrons' directions to be randomised. 1 fΩ m² is 10⁻¹⁵ Ω m². In r²SCAN, PBEsol, LAK and PBEsol+SOC we left out the program's second self-consistent run, at 300 K and on refined k-points.", "structure_found_by": "The clean boundary is flat, ordered and at 0 K. 1,100 trials on interatomic potentials, ranked by the learned potential PET-MAD, proposed its forms, at the crystal's own composition. r²SCAN relaxed the best in a periodic bicrystal, whose boundaries are about 13 Å apart, and this is the lowest that ended soundly, or the simplest that ties with it. It was then set between two perfect crystals at r²SCAN's lattice, which were held at the offset of that bicrystal's grains, and r²SCAN relaxed the 19 Å between them again, in a slab with about 7 Å or more of each.", "tests": "On 15 ordered grain boundaries in 11 conductors, 25 Å of each crystal in the slab changed the resistance by at most 0.5%. Relaxing a region about 10 Å thicker around each of those boundaries changed its resistance by at most 2%. As a second code, SIESTA with TBtrans repeated 200 of our smaller ordered boundaries in PBEsol, on the same structures and by the same formula. Of those, 95 had a guest, and 183 were drawn at random. It gave no result on 2 more. Our DFT code's whole resistance differed from SIESTA's by a median 1.3%, and by at most 20%.", "lab_check": "We found no usable measurement of the resistance of a boundary or fault in such a compound. On elemental metals' clean boundaries this method missed its lab check, as in earlier studies, since real polycrystals resisted up to several times as much.", "doubts": ["Some of these results are doubtful; see the notes after them."], "results": {"r²SCAN": {"specific_resistance_fOhm_m2": 13.1, "conductance_per_fOhm_m2": 0.05029, "perfect_crystal's_ballistic_conductance_per_fOhm_m2": 0.147, "percent_of_channels_reflected": 65.7, "program's_estimate_of_the_k_sum's_error_in_the_conductance_percent": 0.9}, "PBEsol": {"specific_resistance_fOhm_m2": 12.0, "conductance_per_fOhm_m2": 0.05495, "perfect_crystal's_ballistic_conductance_per_fOhm_m2": 0.161, "percent_of_channels_reflected": 65.8, "program's_estimate_of_the_k_sum's_error_in_the_conductance_percent": 0.9}, "LAK": {"specific_resistance_fOhm_m2": 13.6, "conductance_per_fOhm_m2": 0.04795, "perfect_crystal's_ballistic_conductance_per_fOhm_m2": 0.138, "percent_of_channels_reflected": 65.2, "program's_estimate_of_the_k_sum's_error_in_the_conductance_percent": 1.0}, "PBEsol+SOC": {"specific_resistance_fOhm_m2": 11.5, "conductance_per_fOhm_m2": 0.05613, "perfect_crystal's_ballistic_conductance_per_fOhm_m2": 0.158, "percent_of_channels_reflected": 64.4, "program's_estimate_of_the_k_sum's_error_in_the_conductance_percent": 0.9}}, "range_across_methods_as_percent_of_their_mean": 17.0, "resistivity_that_one_such_boundary_across_a_line_every_10_nm_would_add_uOhm_cm": {"r²SCAN": 131, "PBEsol": 120, "LAK": 136, "PBEsol+SOC": 115}, "copper_calculated_likewise": {"boundary": "Σ5 (210)[001] symmetric tilt boundary", "specific_resistance_fOhm_m2": {"r²SCAN": 0.142, "PBEsol": 0.14, "LAK": 0.146}, "this_boundary's_over_that": {"r²SCAN": 92, "PBEsol": 86, "LAK": 93}}, "the_boundary": {"about": "In r²SCAN, for the clean boundary in the periodic bicrystal. A bond joins unlike atoms within 3.27 Å. An atom is disturbed if its neighbours lie, as a root mean square, over a tenth of the shortest bond from their places in either grain.", "lattice_constants_A": [3.212, 3.212, 7.804], "energy_J_m2": 2.7, "excess_volume_A3_per_A2": 0.35, "repeat's_area_A2": 64.4, "the_boundary's_plane_is": "no mirror or glide plane", "disturbed_atoms_per_nm2": 38.8, "net_bonds_missing_per_nm2": 12.4, "shortest_distances_A": {"bicrystal": {"Si–Si": 2.26, "Si–W": 2.35, "W–W": 3.08}, "bulk": {"Si–Si": 2.58, "Si–W": 2.61, "W–W": 3.21}}}, "its_electrons": {"method": "r²SCAN", "percent_reflected_at_0.15_eV_below_the_Fermi_level_at_it_and_0.15_eV_above": [65, 65, 70], "least_and_most_Bader_charge_e": {"between_the_crystals": {"Si": [-0.17, 0.14], "W": [-0.01, 0.21]}, "in_the_lower_crystal": {"W": 0.08, "Si": -0.04}}}, "structure": {"repeat_in_the_plane_A": [[4.5419, 0.0, 0.0], [-2.2709, 14.1733, 0.0]], "lower_crystal": {"fills_the_heights_below_A": 3.443, "vectors_A": [[-4.5419, 0.0, 0.0], [-2.2709, -14.1733, 0.0], [2.2709, 2.1832, 0.6252]], "atoms_A": [["W", 2.803, 5.811, 1.255], ["Si", 2.803, 5.091, 3.767], ["Si", 2.803, 4.382, 6.245]]}, "atoms_between_A": [["Si", 0.53, 9.816, 3.747], ["W", 0.534, 0.375, 3.754], ["Si", 2.804, 5.087, 3.773], ["Si", -1.738, 12.0, 4.37], ["W", 2.808, 2.555, 4.383], ["Si", 0.529, 7.265, 4.395], ["Si", 2.807, 0.016, 4.998], ["W", 0.535, 4.734, 5.023], ["Si", 2.797, 9.451, 5.016], ["Si", 0.539, 2.2, 5.637], ["W", 2.794, 6.906, 5.645], ["Si", 0.533, 11.642, 5.634], ["Si", 2.807, 4.377, 6.276], ["W", 0.522, 9.087, 6.247], ["Si", -1.734, 13.827, 6.265], ["W", -1.738, 11.28, 6.864], ["Si", 0.523, 6.551, 6.9], ["Si", 2.815, 1.836, 6.908], ["W", 0.541, 13.471, 7.487], ["Si", 2.777, 8.732, 7.507], ["Si", 0.538, 4.009, 7.551], ["Si", 0.544, 10.921, 8.1], ["W", 0.552, 1.473, 8.134], ["Si", 2.802, 6.18, 8.182], ["Si", -1.739, 13.117, 8.751], ["Si", 0.474, 8.379, 8.766], ["W", 2.817, 3.66, 8.79], ["Si", -1.684, 10.58, 9.365], ["Si", 2.835, 1.158, 9.406], ["W", 0.531, 5.841, 9.457], ["Si", 0.513, 12.785, 9.969], ["W", 2.695, 8.015, 10.014], ["Si", 0.541, 3.263, 10.057], ["W", 0.599, 10.242, 10.527], ["Si", 0.624, 0.728, 10.696], ["Si", 2.832, 5.495, 10.688], ["W", -1.771, 12.364, 11.206], ["Si", 0.279, 7.716, 11.288], ["Si", 2.86, 2.941, 11.433], ["Si", -1.409, 9.779, 11.807], ["W", 2.912, 0.369, 11.834], ["Si", 0.851, 4.971, 11.969], ["Si", 0.364, 12.049, 12.316], ["W", 0.567, 2.512, 12.573], ["Si", 1.933, 7.93, 12.866], ["Si", -0.516, 5.871, 13.55], ["W", 1.724, 10.523, 13.598], ["Si", 1.361, 0.357, 13.601], ["Si", 1.776, 13.053, 13.974], ["W", -0.39, 8.345, 14.107], ["Si", 1.884, 3.79, 14.119], ["Si", 3.756, 1.467, 14.503], ["Si", -0.559, 10.862, 14.675], ["W", 1.783, 6.209, 14.755], ["W", -0.49, 4.001, 15.362], ["Si", 1.821, 8.721, 15.377], ["Si", -0.544, 13.359, 15.502], ["W", 1.665, 1.795, 15.88], ["Si", -0.497, 6.549, 15.977], ["Si", 1.731, 11.259, 16.006], ["Si", 1.781, 4.359, 16.578], ["W", 1.695, 13.818, 16.589], ["Si", -0.492, 9.088, 16.606], ["Si", 3.948, 2.166, 17.153], ["Si", 1.769, 6.891, 17.237], ["W", -0.536, 11.603, 17.256], ["Si", -0.514, 4.708, 17.838], ["Si", 1.7, 0.004, 17.839], ["W", 1.759, 9.428, 17.888], ["Si", 1.72, 2.527, 18.457], ["Si", 1.735, 11.971, 18.481], ["W", -0.51, 7.247, 18.492], ["W", 1.746, 5.056, 19.101], ["Si", 3.991, 0.349, 19.096], ["Si", -0.52, 9.772, 19.113], ["Si", 1.754, 7.602, 19.726], ["W", 4.001, 2.879, 19.705], ["Si", -0.538, 12.339, 19.743], ["Si", -0.525, 5.422, 20.339], ["W", 1.727, 0.705, 20.34], ["Si", 1.745, 10.154, 20.372], ["Si", 1.734, 3.24, 20.96], ["W", 1.734, 12.699, 20.978], ["Si", -0.524, 7.964, 20.997], ["Si", 4.003, 1.06, 21.592], ["W", -0.529, 10.512, 21.613], ["Si", 1.741, 5.78, 21.615], ["Si", -0.535, 13.049, 22.223], ["W", 1.743, 8.326, 22.235], ["Si", -0.534, 3.603, 22.236]], "upper_crystal": {"fills_the_heights_above_A": 22.545, "vectors_A": [[4.5419, 0.0, 0.0], [2.2709, 14.1733, 0.0], [-2.2709, -2.1832, 0.6252]], "atoms_A": [["W", -0.532, 8.363, 14.105], ["Si", -0.532, 9.082, 16.617], ["Si", -0.532, 9.792, 19.095]]}}, "notes_on_the_results": {"doubts": ["In r²SCAN, PBEsol, LAK and PBEsol+SOC: a crystal has few channels. ", "In the transmission's longer slab r²SCAN leaves a force of 0.19 eV/Å on a relaxed atom."]}, "run_times": ["r²SCAN relaxation between two leads, in our DFT code (156 atoms): 136 s on 32 vCPUs (AMD EPYC).", "r²SCAN transmission in our DFT code (330 atoms): 525 s on one H100.", "PBEsol transmission in our DFT code (330 atoms): 668 s on one H100.", "LAK transmission in our DFT code, in which at least one calculation stopped for want of memory: 122 s on 32 vCPUs (Intel Xeon).", "LAK transmission in our DFT code (330 atoms): 1,000 s on one H100.", "transmission in our DFT code, with no result as it ran out of memory: 162 s on one H100.", "PBEsol+SOC transmission in our DFT code, in which at least one calculation stopped for want of memory: 398 s on 32 vCPUs (AMD EPYC).", "PBEsol+SOC transmission in our DFT code (330 atoms): 4,197 s on one H100."]}